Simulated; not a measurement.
{"subject": "a clean grain boundary", "material": "Ir (fcc)", "boundary": "Σ5 (110)/(7-10)[001] asymmetric tilt boundary", "method": "Plane-wave PAW DFT in our DFT code, at 0 K, without vibrations or spin–orbit coupling. The cell is a periodic bicrystal of 95 atoms, with two equivalent boundaries about 13 Å apart. r²SCAN relaxed its atoms (to 0.01 eV/Å, from a shaken start in place of the program's test for saddles) and its third vector, with the other two held at r²SCAN's bulk lattice. The boundary's energy is the bicrystal's excess over the perfect crystal, on the same k-points in the plane. The work of separation is the energy to part one boundary into two faces in the same repeat, so it has no plastic work and no larger reconstruction. The faces are as the cut leaves them, and may keep part of the boundary. r²SCAN relaxed the faces on a coarser mesh, and their energy is on the bicrystal's. The values in PBEsol and RPBE are single points on r²SCAN's structures, scaled evenly to each method's own bulk volume. The bicrystal's mesh has 72 k-points, a Gaussian smearing of 0.15 eV is extrapolated to none, and the smooth cutoff's middle is 570 eV in r²SCAN, 450 eV in PBEsol and 450 eV in RPBE. The search for lower electronic states was on for these energies.", "search": "Potentials only proposed the structures. 1,115 trials, many with annealing, varied the grains' slide and the boundary's number of atoms, in repeats of up to 2 coincidence cells. Most ran on the learned potential NEP89, and the learned potential PET-MAD ranked the best. The first two searches, which were independent, ended on the same energy. r²SCAN relaxed 4 candidates, and this is the lowest that ended soundly, or the simplest within 0.003 J/m² plus 0.7% of it. The cut is the weakest that the potential found among 76 flat and wavy ones, with the two weakest compared in r²SCAN.", "lab_check": "This sort missed its lab check, of clean boundaries in metals. The median of three of our higher-energy boundaries stood for a polycrystal. The energies were measured hot, and ours are at 0 K. Works of separation are unchecked.", "our_tests": "These are of samples from all our crystals. Of 62 boundaries searched again, about three times as long and from other seeds, 4 fell by 3 to 5% in energy and no other by over 1%. In 30, grains 1.7 times as thick changed the energy by 1.3% on average (at most 6.5%), and the excess volume by 0.03 Å (10% of its mean). Relaxing 13 again, with no symmetry and the program's own tolerances and test for saddles, left 12 within 0.5%, while one grain of the other transformed. On six, VASP's r²SCAN was within 3% of our DFT code's in the work of separation, and in the energy within 4%, or 0.003 J/m² for a twin of 0.02.", "geometry": {"disorientation_deg": 36.9, "lower_grain's_directions": {"x": "[001]", "y": "[1-10]"}, "r²SCAN_lattice_constants_A": [3.845, 3.845, 3.845], "in_series": ["the misorientation of the (310) twin, on other planes through [001], at 26.6° (the plane's inclination to (310))"]}, "boundary_energy_J_m2": {"r²SCAN": 1.825, "PBEsol": 2.002, "RPBE": 1.673}, "work_of_separation_J_m2": {"r²SCAN": 4.81, "PBEsol": 5.04, "RPBE": 3.9}, "agreement": "The methods agree on the sign of the boundary's energy, and span 18% of r²SCAN's value. The methods agree on the sign of the work of separation, and span 24% of r²SCAN's value.", "r²SCAN_form": {"about": "A bond joins atoms within 3.28 Å. An atom is disturbed if its nearest shells, of twelve or more atoms, lie, as a root mean square, over a tenth of the shortest bond from their places in either grain. A hole's radius is the distance from its middle to the nearest nucleus. Counts are for one boundary.", "excess_volume_A3_per_A2": 0.43, "repeat_in_coincidence_cells": 1, "repeat's_area_A2": 52.3, "the_boundary's_plane_is": "no mirror or glide plane", "disturbed_atoms_per_nm2": 34.4, "net_bonds_missing_per_nm2": 24.9, "bonds_cut_in_separation_per_nm2": 42.1, "shortest_distances_A": {"bicrystal": {"Ir–Ir": 2.42}, "bulk": {"Ir–Ir": 2.72}}, "roomiest_hole's_radius_A": {"bicrystal": 2.24, "bulk": 1.92}}, "r²SCAN_sites": {"about": "The 12 most disturbed of the boundary's unlike sites, and then the bulk's.", "columns": ["element", "height_over_the_boundary_A", "in_each_repeat", "bonds", "shortest_bond_A", "mean_bond_A", "voronoi_volume_A3", "bader_charge_e"], "rows": [["Ir", -1.48, 1, 11, 2.59, 2.78, 15.7, -0.06], ["Ir", 0.88, 1, 10, 2.5, 2.75, 15.9, -0.07], ["Ir", -0.14, 1, 12, 2.64, 2.84, 16.5, -0.02], ["Ir", 1.25, 1, 11, 2.64, 2.8, 16.4, -0.04], ["Ir", -0.34, 1, 10, 2.44, 2.66, 14.3, -0.01], ["Ir", -1.68, 1, 10, 2.42, 2.66, 14.4, -0.03], ["Ir", 0.45, 1, 10, 2.42, 2.7, 15.3, -0.01], ["Ir", -0.07, 1, 10, 2.65, 2.79, 17.4, 0.02], ["Ir", 1.8, 1, 10, 2.44, 2.67, 14.9, 0.01], ["Ir", -1.56, 1, 10, 2.5, 2.68, 15.1, -0.01], ["Ir", 0.55, 1, 10, 2.69, 2.74, 16.6, 0.02], ["Ir", 2.99, 1, 10, 2.64, 2.69, 15.3, 0.01], ["Ir", "bulk", null, 12, 2.72, 2.72, 14.2, 0.0]]}, "r²SCAN_other_forms": [{"repeat_in_coincidence_cells": 2, "boundary_energy_J_m2": 1.874, "excess_volume_A3_per_A2": 0.39}, {"repeat_in_coincidence_cells": 1, "boundary_energy_J_m2": 1.879, "excess_volume_A3_per_A2": 0.41}], "r²SCAN_structure": {"about": "The relaxed bicrystal, in Cartesian Å. One boundary lies at z = 13.35, and the other at about -1.", "cell": [[3.845, 0.0, 0.0], [0.0, 13.594, 0.0], [1.922, -3.486, 26.691]], "atoms": ["Ir 1.92 8.23 0.91", "Ir 1.92 -0.02 0.92", "Ir 1.92 2.75 0.96", "Ir 1.92 10.90 0.99", "Ir 1.92 5.34 1.11", "Ir 3.84 9.50 2.26", "Ir 3.84 12.22 2.27", "Ir 3.84 6.83 2.30", "Ir 3.84 4.09 2.34", "Ir 3.84 1.37 2.35", "Ir 1.92 8.16 3.63", "Ir 1.92 -0.01 3.66", "Ir 1.92 10.86 3.67", "Ir 1.92 2.71 3.68", "Ir 1.92 5.46 3.71", "Ir 3.84 12.23 5.00", "Ir 3.84 9.52 5.01", "Ir 3.84 6.80 5.04", "Ir 3.84 4.08 5.06", "Ir 3.84 1.35 5.06", "Ir 1.92 8.16 6.36", "Ir 1.92 2.72 6.38", "Ir 1.92 0.00 6.39", "Ir 1.92 10.88 6.40", "Ir 1.92 5.43 6.41", "Ir 3.84 12.24 7.71", "Ir 3.84 9.52 7.72", "Ir 3.84 6.79 7.73", "Ir 3.84 4.07 7.76", "Ir 3.84 1.36 7.77", "Ir 1.92 8.14 9.06", "Ir 1.92 10.88 9.09", "Ir 1.92 2.73 9.10", "Ir 1.92 0.01 9.12", "Ir 1.92 5.43 9.14", "Ir 3.84 12.23 10.42", "Ir 3.84 9.50 10.44", "Ir 3.84 6.76 10.47", "Ir 3.84 1.37 10.50", "Ir 3.84 4.09 10.51", "Ir 1.92 8.25 11.67", "Ir 1.92 2.69 11.79", "Ir 1.92 10.84 11.81", "Ir 1.92 0.02 11.85", "Ir 1.92 5.37 11.87", "Ir 3.84 -1.27 13.01", "Ir 3.84 9.38 13.20", "Ir 3.84 1.37 13.27", "Ir 1.92 7.10 13.80", "Ir 3.84 5.22 13.89", "Ir 1.92 3.24 14.23", "Ir 1.92 -0.32 14.60", "Ir 3.84 11.16 15.15", "Ir 1.92 9.32 15.23", "Ir 3.84 7.37 15.55", "Ir 1.92 5.40 15.81", "Ir 3.84 3.55 16.02", "Ir 1.92 1.66 16.34", "Ir 3.84 -0.21 16.55", "Ir 1.92 -2.15 16.91", "Ir 3.84 9.50 17.20", "Ir 1.92 7.63 17.42", "Ir 3.84 5.72 17.70", "Ir 1.92 3.82 17.97", "Ir 3.84 1.93 18.19", "Ir 1.92 0.01 18.51", "Ir 3.84 -1.86 18.75", "Ir 1.92 9.81 19.07", "Ir 3.84 7.89 19.38", "Ir 1.92 6.01 19.60", "Ir 3.84 4.10 19.87", "Ir 1.92 2.21 20.09", "Ir 3.84 0.30 20.40", "Ir 1.92 -1.62 20.72", "Ir 3.84 10.09 20.95", "Ir 1.92 8.18 21.27", "Ir 3.84 6.29 21.49", "Ir 1.92 4.39 21.76", "Ir 3.84 2.48 22.04", "Ir 1.92 0.61 22.27", "Ir 3.84 -1.34 22.56", "Ir 1.92 10.32 22.91", "Ir 3.84 8.45 23.12", "Ir 1.92 6.56 23.45", "Ir 3.84 4.71 23.66", "Ir 1.92 2.74 23.92", "Ir 3.84 0.78 24.24", "Ir 1.92 -1.06 24.32", "Ir 3.84 -3.17 24.87", "Ir 3.84 6.87 25.24", "Ir 1.92 4.89 25.57", "Ir 3.84 3.01 25.66", "Ir 1.92 8.74 26.19", "Ir 1.92 0.72 26.26", "Ir 1.92 -2.22 26.46"]}, "run_times": ["search for the boundary's low forms, on the learned potential NEP89 (in LAMMPS) and the learned potential PET-MAD, 2 runs: 618 to 1,127 s each on 16 vCPUs (AMD EPYC).", "r²SCAN relaxation of the bulk, in our DFT code (1 atoms): 14 s on 16 vCPUs (AMD EPYC).", "r²SCAN relaxation of one form of the boundary, with single points of it and of the perfect crystal, in our DFT code, 3 runs (90 to 95 atoms): 774 to 1,011 s each on 16 vCPUs (AMD EPYC, Intel Xeon).", "r²SCAN relaxation of one form of the boundary, with single points of it and of the perfect crystal, in our DFT code (192 atoms): 1,217 s on 32 vCPUs (AMD EPYC).", "r²SCAN single points of the bicrystal and the perfect crystal, in our DFT code, in which at least one calculation stopped for want of memory, 2 runs: 1,735 to 1,760 s each on 16 vCPUs (AMD EPYC).", "r²SCAN single points of the bicrystal and the perfect crystal, in our DFT code, 3 runs (90 to 192 atoms): 2,447 to 4,775 s each on 32 vCPUs (AMD EPYC, Intel Xeon).", "search for the weakest cut, on the learned potential PET-MAD (95 atoms): 109 s on 16 vCPUs (AMD EPYC).", "r²SCAN relaxation and single point of the cleaved cell, in our DFT code, 2 runs (95 atoms): 1,620 to 2,307 s each on 32 vCPUs (AMD EPYC, Intel Xeon).", "PBEsol relaxation of the bulk, in our DFT code (1 atoms): 16 s on 16 vCPUs (AMD EPYC).", "PBEsol single points of the bicrystal and the perfect crystal, in our DFT code, in which at least one calculation stopped for want of memory: 409 s on 16 vCPUs (AMD EPYC).", "PBEsol single points of the bicrystal and the perfect crystal, in our DFT code (95 atoms): 1,213 s on 32 vCPUs (AMD EPYC).", "PBEsol single point of the cleaved cell, in our DFT code (95 atoms): 388 s on 32 vCPUs (AMD EPYC).", "RPBE relaxation of the bulk, in our DFT code (1 atoms): 12 s on 16 vCPUs (AMD EPYC).", "RPBE single points of the bicrystal and the perfect crystal, in our DFT code, in which at least one calculation stopped for want of memory: 508 s on 16 vCPUs (AMD EPYC).", "RPBE single points of the bicrystal and the perfect crystal, in our DFT code (95 atoms): 1,407 s on 32 vCPUs (AMD EPYC).", "RPBE single point of the cleaved cell, in our DFT code (95 atoms): 496 s on 32 vCPUs (AMD EPYC).", "r²SCAN single points of the bicrystal and the perfect crystal, in our DFT code, in which at least one calculation stopped for want of memory: 2,610 s on 32 vCPUs (AMD EPYC)."]}